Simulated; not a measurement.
{"formula": "MgFeTi4O10", "space_group": "Amm2", "property": "lattice thermal conductivity", "of": {"temperature_K": 300}, "method": {"name": "the phonons' Boltzmann equation with three-phonon, four-phonon and isotope scattering but none by spins, and wave-like tunnelling between branches, on forces from r²SCAN+U", "program": "The DFT code, phono3py 4.13 and FourPhonon 1.3, with our own scripts for the force constants", "known_error": "In our test of r²SCAN near 300 K on 44 crystals that are bonded in three dimensions, it lay typically 13% above single crystals' measured values and 50% above polycrystals', and one in ten was off by a factor of 2. None of those was a metal or a magnet, or held hydrogen."}, "notes": ["The crystal is taken as perfectly ordered, and any mixing of its elements on one kind of site, as in a solid solution, would usually lower the conductivity, and greatly if their masses differ widely.", "The conductivity is a mean over directions, for the perfect lattice as it is at 0 K, whether or not that survives to this temperature.", "The force constants were fitted to the forces in 46 randomly displaced supercells, with Born charges found by perturbation theory with PBEsol+U, on the crystal as relaxed in that, with a U of 3.5 eV on Fe.", "The strongest bonds set the cubic forces' share, which says little of a loosely held atom.", "The carriers' medians are weighted by the heat that each mode carries, and that of the free path needn't be the product of the other two. These medians follow whichever modes still carry the heat, so more scattering can raise them.", "Branches are counted from the lowest at each wavevector.", "The phonons' mesh has 550 wavevectors, and a listed mode's share of the heat is that of all its equivalent wavevectors together. The modes nearest Γ also stand for the longer waves that the mesh misses, so their shares, and those of the lowest frequencies, depend on the mesh.", "Tunnelling between branches is in the conductivity, and is left out of the shares of the heat and of the medians.", "An element's sites are numbered in the order in which the structure lists them.", "The heat capacity and the diffusivity too are the vibrations' alone.", "Wavevectors q are in the reciprocal axes of the conventional cell.", "The remaining notes are on the crystal's structure and ground state.", "In our tests on oxides, the gap in r²SCAN with a U missed measured ones by 0.5 eV on average, and was about as often too wide as too narrow.", "r²SCAN+U can choose the wrong magnetic order, or give one to a crystal that really has none."], "values": {"conductivity_W_per_m_K": 7.6, "conductivity_by_axis_W_per_m_K": {"a": 6.8, "b": 8.1, "c": 7.8}, "isotopically_pure_conductivity_W_per_m_K": 7.6, "conductivity_in_100_nm_grains_W_per_m_K": 4.8, "conductivity_by_axis_within_one_100_nm_grain_W_per_m_K": {"a": 4.2, "b": 5.5, "c": 4.5}, "frequency_below_which_heat_is_carried_in_100_nm_grains_cm-1": {"50%": 96, "90%": 326}, "percent_of_heat_by_the_lowest_three_branches_in_100_nm_grains": 63, "lattice_thermal_diffusivity_mm2_per_s": 2.8, "isochoric_heat_capacity_MJ_per_m3_K": 2.68, "heat_carriers": {"median_free_path_nm": 59, "median_speed_km_per_s": 3.9, "median_lifetime_ps": 11, "percent_of_heat_capacity_that_carries_half_the_heat": 0.43}, "frequency_below_which_heat_is_carried_cm-1": {"50%": 72, "90%": 233}, "percent_of_heat_by_frequency_cm-1": {"0 to 50": 29, "50 to 100": 40, "100 to 150": 15, "150 to 200": 3, "200 to 250": 3, "250 to 300": 2, "300 to 350": 2, "350 to 400": 2, "over 400": 4}, "percent_of_heat_by_branch": {"1": 35, "2": 21, "3": 21, "4": 3, "5": 3, "6": 1, "7 to 48": 15}, "modes_that_carry_the_most_heat": [{"branch": 1, "at": "q = (0, 0, 1/5)", "equivalent_wavevectors": 2, "frequency_cm-1": 25, "speed_km_per_s": 3.6, "lifetime_ps": 200, "percent_of_heat": 5.3}, {"branch": 1, "at": "q = (0, 1/11, 0)", "equivalent_wavevectors": 2, "frequency_cm-1": 28, "speed_km_per_s": 3.7, "lifetime_ps": 110, "percent_of_heat": 3.9}, {"branch": 1, "at": "q = (1/5, 0, 1/5)", "equivalent_wavevectors": 4, "frequency_cm-1": 38, "speed_km_per_s": 4.0, "lifetime_ps": 63, "percent_of_heat": 3.5}, {"branch": 3, "at": "q = (0, 0, 1/5)", "equivalent_wavevectors": 2, "frequency_cm-1": 57, "speed_km_per_s": 8.3, "lifetime_ps": 24, "percent_of_heat": 3.4}, {"branch": 1, "at": "q = (1/5, 0, 0)", "equivalent_wavevectors": 2, "frequency_cm-1": 28, "speed_km_per_s": 4.2, "lifetime_ps": 92, "percent_of_heat": 3.2}, {"branch": 2, "at": "q = (1/5, 0, 1/5)", "equivalent_wavevectors": 4, "frequency_cm-1": 46, "speed_km_per_s": 4.6, "lifetime_ps": 41, "percent_of_heat": 3.1}, {"branch": 2, "at": "q = (0, 1/11, 0)", "equivalent_wavevectors": 2, "frequency_cm-1": 34, "speed_km_per_s": 4.2, "lifetime_ps": 59, "percent_of_heat": 2.6}, {"branch": 3, "at": "q = (0, 1/11, 1/5)", "equivalent_wavevectors": 4, "frequency_cm-1": 88, "speed_km_per_s": 7.6, "lifetime_ps": 11, "percent_of_heat": 2.5}], "heat_capacity_weighted_anharmonic_linewidth_percent_of_frequency": 3.0, "cubic_forces_at_classical_thermal_displacements_percent_of_harmonic": 14, "four_phonon_percent_of_heat_carrying_phonons_scattering": 7, "tunnelling_percent_of_conductivity": 10}, "structure": {"cell": {"a": 10.076, "b": 3.738, "c": 9.78}, "sites": [["Mg", "2a", 0, 0, 0], ["Fe", "2b", 0.5, 0, 0.3873], ["Ti", "4c", 0.1814, 0, 0.3276], ["Ti", "4c", 0.3149, 0, 0.0607], ["O", "2a", 0, 0, 0.4122], ["O", "2b", 0.5, 0, 0.9891], ["O", "4c", 0.1363, 0, 0.1487], ["O", "4c", 0.1868, 0, 0.8817], ["O", "4c", 0.3074, 0, 0.5085], ["O", "4c", 0.3605, 0, 0.241]], "relaxed_in": "r²SCAN+U (U = 2.5 eV on Fe and 1.4 eV on Ti)", "starting_structure": "a calculated one from the Materials Project"}, "ground_state": {"method": "r²SCAN+U", "program": "dft", "energy_above_hull_meV_per_atom": 1, "magnetic_order": "antiferromagnetic"}, "notes_on_the_results": {"notes": ["The forces are those of the antiferromagnetic state that was calculated, at 0 K. Its spins or orbitals then have less symmetry than the crystal, so the fit averages the force constants over their domains, and misses the harmonic forces by 0.2%. Heat that the spins carry is left out, and so is their scattering of phonons. That scattering would lower the lattice's part, above all where the spins are disordered. In our test at 300 K, MnF₂, MnO and MnTe, and NiO and Fe₂O₃ with a U, came out at 0.7 to 1.4 times their measured conductivities, but Cr₂O₃ at 3.4 times.", "The conductivity would be 7% higher without four-phonon scattering, and unchanged in the relaxation-time approximation.", "Our own correction for the longest sound waves, which phono3py's mesh samples poorly, gives 16% of the conductivity.", "The grains' walls are taken to scatter every phonon. The conductivity in grains includes 0.75 W/(m K) of tunnelling, which was calculated again with the walls' scattering added to the modes' widths. The values by axis within one grain include tunnelling.", "Tunnelling isn't calculated again for the mean values without four-phonon scattering and with one isotope of each element, but is held at 0.74 W/(m K).", "By the fitted force constants, the lowest optical mode at Γ is 112 cm⁻¹, moving the atoms mostly along b, with 65% of its kinetic energy on Ti (38% on Ti2 and 27% on Ti1) and 35% on O (14% on O6); and the lowest mode of the waves that double the cell, at q = (1/2, 0, 0), is 65 cm⁻¹, moving the atoms mostly along c, with 50% of its kinetic energy on Ti (31% on Ti1 and 19% on Ti2) and 37% on O (10% on O3). A mode can be low because its atoms are heavy, so these shares needn't show which atom is held most loosely.", "A separate calculation of its harmonic spectrum, by frozen waves, found no imaginary mode at its own wavevectors."]}, "run_times": {"this_property": ["Drawing of randomly displaced supercells: 2 s on 4 vCPUs (Intel Xeon).", "r²SCAN+U single point, 35 runs (spin-polarised): from 95 s (160 atoms, 4 k-points) to 5.4 min (160 atoms, 2×2×2 k-mesh) on 16 vCPUs, summing to 1.7 h.", "r²SCAN+U single point, 7 runs (spin-polarised): from 2.3 min (96 atoms, 8 k-points) to 12 min (96 atoms, 2×2×2 k-mesh) on 4 vCPUs, summing to 31 min.", "r²SCAN+U single point, 8 runs (spin-polarised): from 6 s (96 atoms, 12 k-points) to 7 s (96 atoms, 18 k-points) on one H100 GPU, summing to 50 s.", "PBEsol+U single point, 3 runs (32 atoms, spin-polarised): from 65 s (36 k-points) to 95 s (108 k-points) on 4 vCPUs (Intel Xeon), summing to 3.8 min.", "PBEsol+U search for the lowest filling of the orbitals (32 atoms, 6 k-points, spin-polarised, light settings): 48 s on 4 vCPUs (Intel Xeon 6975P-C).", "PBEsol+U relaxation (32 atoms, 36 k-points, spin-polarised, 6 steps): 45 s on 16 vCPUs (Intel Xeon).", "PBEsol+U single point with band energies, 2 runs (32 atoms, 108 k-points, spin-polarised): 4 s (bands at 37 k-points) and 5 s (bands at 73 k-points) on one H100 GPU.", "PBEsol+U DFPT permittivity and Born charges with their ground state (32 atoms, 81 k-points, 160-point k-mesh for the field's response in a reduced basis, spin-polarised): 8.7 min on one H100 GPU.", "phono3py and FourPhonon, phonon Boltzmann transport with three-phonon scattering and randomly sampled four-phonon processes, after a fit of force constants to given forces (16 atoms, 550 three-phonon q-points): 5.2 min on 16 vCPUs (AMD EPYC).", "Together these used 31 vCPU-hours and 9.6 min of an H100."]}}